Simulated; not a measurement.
{"formula": "Pb4FeSb6S14", "space_group": "P2_1/c", "property": "magnetic ordering temperature, exchange couplings and magnons", "method": {"name": "r²SCAN fit to collinear orders' energies, with a classical Monte Carlo", "program": "The DFT code and UppASD 6.0.2", "known_error": "On insulators in our tests, it came within a quarter of the measured ordering temperature for 8 of 17, and was mostly too high."}, "notes": ["These values belong to the calculated collinear order, which may well not be the real one, and another order would have others.", "The couplings are from the energies of collinear orders, with the relaxed crystal held. 9 runs were made, in cells of up to 100 atoms. The k-meshes have 8 to 16 points.", "The Curie–Weiss temperature is much rougher than an ordering temperature, and can have the wrong sign where couplings compete.", "A coupling's neighbours are the number of such pairs that an atom of its first site has, on average.", "With the same couplings, quantum spins S would have mean-field and Curie–Weiss temperatures (S + 1)/S times as large as these classical ones.", "For Cr, Mn, Fe and Ni, r²SCAN's couplings are about 1.2 to 2.2 times too strong (judging by Alaei et al., arXiv:2504.15764). Classical spins order too low, which partly hides that in the temperature.", "The values leave out spin–orbit coupling.", "The remaining notes are on the crystal's structure and ground state.", "r²SCAN's large moments can open a gap in a chalcogenide or pnictide of Fe, Co or Ni that is really a metal, as FeSe is, though a real gap may also be over twice as wide.", "r²SCAN can choose the wrong magnetic order, or give one to a crystal that really has none."], "caution": "Some of these results are doubtful; see the notes after them.", "structure": {"cell": {"a": 4.095, "b": 19.409, "c": 15.75, "beta": 92.14}, "sites": [["Pb", "4e", 0.0403, 0.1387, 0.1792], ["Pb", "4e", 0.0717, 0.2438, 0.4207], ["Fe", "2a", 0, 0, 0], ["Sb", "4e", 0.3544, 0.6611, 0.8751], ["Sb", "4e", 0.3591, 0.5548, 0.1052], ["Sb", "4e", 0.3918, 0.0579, 0.8172], ["S", "4e", 0.0133, 0.6017, 0.5831], ["S", "4e", 0.0303, 0.0083, 0.2844], ["S", "4e", 0.0572, 0.1062, 0.4985], ["S", "4e", 0.1039, 0.2027, 0.7172], ["S", "4e", 0.4107, 0.7304, 0.4538], ["S", "4e", 0.4382, 0.6617, 0.1869], ["S", "4e", 0.4726, 0.5449, 0.4064]], "relaxed_in": "r²SCAN", "starting_structure": "a measured one from the Crystallography Open Database"}, "values": {"neel_temperature_K": null, "mean_field_temperature_K": 72, "curie_weiss_temperature_K": 72, "model_keeps_the_order": true, "magnon_bandwidth_meV": 19, "mean_spins_with_what_they_induce_μB": {"Fe": 4.0}, "chief_couplings": [{"pair": "Fe–Fe", "distance_Å": 4.1, "neighbours": 2, "J_meV": 9.3}]}, "ground_state": {"method": "r²SCAN", "program": "dft", "energy_above_hull_meV_per_atom": 14, "magnetic_order": "antiferromagnetic", "kind_of_order_is_decided_in_this_method": false}, "notes_on_the_results": {"notes": ["They are fitted to E = −Σ J e·e over pairs of unit vectors, so a positive J favours parallel spins. There are 2 couplings, out to 12.5 Å, which take in those of longer bonds. Of the couplings, 1 is too small to tell from none, and taken as none. The fit has no separate term for one bond within that reach, at 8.19 Å, so its coupling is either missing or taken in by others. The model lacks a coupling between spins two steps apart along a row of neighbours, at 8.2 Å, which no order in a merely doubled cell can show. The fit misses the energies by 0.28 meV per spin, where those energies span 19 meV per spin. So large a misfit could hide weak couplings that matter, so the results are rough.", "All of one atom's couplings add up to: Fe +18.5 meV.", "In the model this order is stable against every small turn, so no spiral, canting or other order lies lower. But the coupling that the model lacks, two steps along a row, can turn such an order into a spiral, and usually lowers the ordering temperature. So a spiral isn't ruled out for the crystal.", "In a classical Monte Carlo (UppASD) it orders at 1.5 K, against 72 K in mean field. Its couplings of over a twentieth of the strongest join the spins only into chains. The Monte Carlo's figure then rests on what little holds the order together, and on the shape of the sample that was simulated, so it isn't given as a value. Whether and where the real crystal orders would also depend on quantum fluctuations and on the anisotropy, which is left out.", "The magnons are from linear spin-wave theory without anisotropy, and a softer mode lies below the long waves, so no speed is given for them.", "The remaining notes are on the crystal's structure and ground state.", "The magnetic order is undecided, since the lowest states are too close to rank with confidence."]}, "run_times": {"this_property": ["r²SCAN single point, 9 runs (spin-polarised): from 75 s (50 atoms, 16 k-points) to 4.7 min (100 atoms, 8 k-points) on 16 vCPUs (Intel Xeon), summing to 25 min.", "UppASD, classical Heisenberg Monte Carlo temperature scan with the model's ground state and spin waves (2 spins and 2 couplings per cell, supercells of some thousands of spins): 44 s on 16 vCPUs (AMD EPYC).", "Together these used 6.8 vCPU-hours."]}}